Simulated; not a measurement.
{"formula": "C23H27N3O3S", "space_group": "P1", "property": "refractive index and optical absorption", "method": {"name": "r²SCAN+rVV10 by independent particles, moved to HSE06's gap, without excitons, local fields, phonons or spin–orbit coupling", "program": "dft", "known_error": "In our tests on three crystals of molecules or rare-gas atoms the refractive index was 6 to 9% too high, partly because their relaxed cells are denser than the measured ones."}, "notes": ["Local fields, which are strong in a molecule or a molecular ion, would lower the index most along its bonds, and can halve the birefringence, though they hardly changed a carbonate's.", "The onsets rest on HSE06's gap, which is too narrow in such crystals, and leave out excitons, which lower a real edge and so take back much of that error, or reverse it. In our two tests, that gap lay 0.3 and 0.4 eV above the measured edge of absorption.", "Coordinates of k are in the reciprocal axes of the conventional cell."], "caution": "The crystal's structure or ground state is in some doubt; see the notes after the results.", "values": {"refractive_index_at_long_wavelengths": 1.98, "electronic_permittivity": 4.09, "refractive_index_at_589_nm": 3.04, "refractive_index_at_589_nm_by_polarisation": {"at 33° from a": 1.77, "at 56° from c": 1.77, "at 22° from b": 5.59}, "birefringence_at_long_wavelengths": 0.893, "birefringence_at_589_nm": 3.823, "abbe_number": null, "onset_of_direct_absorption_at_1_per_μm_eV": 2.06, "onset_above_band_gap_eV": 0.01, "onset_of_direct_absorption_at_10_per_μm_eV": 2.08, "direct_absorption_at_589_nm_per_μm": 14, "efficiency_of_an_ideal_solar_cell_0.5_μm_thick_by_direct_absorption_percent": 16.6}, "structure": {"cell": {"a": 7.015, "b": 8.934, "c": 9.863, "alpha": 96.57, "beta": 110.44, "gamma": 113.67}, "sites": [["C", "1a", 0, 0, 0], ["C", "1a", 0.0204, 0.1934, 0.8337], ["C", "1a", 0.0756, 0.0277, 0.3796], ["C", "1a", 0.0985, 0.7156, 0.3681], ["C", "1a", 0.1095, 0.5505, 0.3617], ["C", "1a", 0.146, 0.3443, 0.9472], ["C", "1a", 0.173, 0.5422, 0.786], ["C", "1a", 0.2173, 0.5116, 0.9285], ["C", "1a", 0.2503, 0.7052, 0.7735], ["C", "1a", 0.2791, 0.0208, 0.3944], ["C", "1a", 0.2874, 0.8673, 0.3883], ["C", "1a", 0.3395, 0.656, 0.0571], ["C", "1a", 0.3758, 0.8504, 0.904], ["C", "1a", 0.3981, 0.0459, 0.748], ["C", "1a", 0.4149, 0.8202, 0.0469], ["C", "1a", 0.6202, 0.1588, 0.0257], ["C", "1a", 0.7295, 0.5278, 0.9047], ["C", "1a", 0.7587, 0.7201, 0.7468], ["C", "1a", 0.8263, 0.8806, 0.7297], ["C", "1a", 0.887, 0.875, 0.362], ["C", "1a", 0.8979, 0.7231, 0.3563], ["C", "1a", 0.9262, 0.8372, 0.0108], ["C", "1a", 0.9513, 0.0281, 0.8565], ["H", "1a", 0.0765, 0.4352, 0.6833], ["H", "1a", 0.0991, 0.1045, 0.1042], ["H", "1a", 0.0647, 0.4809, 0.2469], ["H", "1a", 0.2084, 0.284, 0.4267], ["H", "1a", 0.217, 0.7226, 0.6623], ["H", "1a", 0.2016, 0.3412, 0.0642], ["H", "1a", 0.2832, 0.5729, 0.4338], ["H", "1a", 0.2252, 0.95, 0.6655], ["H", "1a", 0.4014, 0.1697, 0.7621], ["H", "1a", 0.3731, 0.6357, 0.1678], ["H", "1a", 0.449, 0.8691, 0.4034], ["H", "1a", 0.5216, 0.0499, 0.7028], ["H", "1a", 0.5013, 0.927, 0.1482], ["H", "1a", 0.5359, 0.2075, 0.0798], ["H", "1a", 0.5583, 0.4815, 0.902], ["H", "1a", 0.7367, 0.128, 0.1097], ["H", "1a", 0.6691, 0.6034, 0.6538], ["H", "1a", 0.7249, 0.2582, -0.0104], ["H", "1a", 0.7872, 0.8943, 0.6168], ["H", "1a", 0.7234, 0.443, 0.8131], ["H", "1a", 0.7312, 0.8796, 0.3531], ["H", "1a", 0.8513, 0.5363, 0.0139], ["H", "1a", 0.7493, 0.6073, 0.3432], ["H", "1a", 0.9624, 0.1938, 0.7163], ["H", "1a", 0.9282, 0.1784, 0.3998], ["H", "1a", 0.9593, 0.8095, 0.118], ["H", "1a", 0.9876, 0.4649, 0.3978], ["O", "1a", 0.4805, 0.2674, 0.2935], ["O", "1a", 0.5608, 0.3353, 0.5592], ["O", "1a", 0.7158, 0.1674, 0.4668], ["N", "1a", 0.057, 0.1742, 0.377], ["N", "1a", 0.4557, 0.0115, 0.893], ["N", "1a", 0.8076, 0.6994, 0.8864], ["S", "1a", 0.5289, 0.2131, 0.4301]], "relaxed_in": "r²SCAN+rVV10", "starting_structure": "a measured one from the Crystallography Open Database"}, "ground_state": {"method": "r²SCAN+rVV10", "program": "dft", "energy_above_hull_meV_per_atom": 168, "magnetic_order": "none"}, "notes_on_the_results": {"notes": ["Every transition is moved up by 0.49 eV, which makes the least direct gap 2.06 eV, as in HSE06. That is also its band gap.", "The transition across r²SCAN+rVV10's least direct gap, at the zone-boundary point k = (0, 0.5, −0.5), is allowed: its Kane energy 2|p|²/m is 1.89 eV, as a mean over polarisations.", "Some polarisation reaches 1 per μm at 2.06 eV, but from 2.74 to 3.30 eV none does, and only at 3.71 eV do they all. The first polarisation lies at 21° from b and the last at 7° from a, 83° apart. In between, the strongest absorption falls back to 0.00 per μm, at 2.88 eV.", "Up to 9 eV, the mean ε₂, smoothed by 0.1 eV, has 6 peaks, of which the lowest in energy and the most prominent are 9.7 at 2.3 eV, 1.4 at 4.1 eV, 2.3 at 4.8 eV and 2.4 at 6.2 eV.", "Light of 589 nm lies above the direct gap, so the index there is the real part of a complex one, which we haven't tested and which can change fast with the wavelength. The mean index doesn't rise from 656 nm to 486, where it is 2.44 and 1.19, so it has no Abbe number.", "The mean indices, the absorption, its onsets and the efficiency are from n and k averaged over the three principal polarisations, whose permittivities are the eigenvalues of the complex tensor. The electronic permittivity is the mean of those eigenvalues in the static limit, and so needn't be the mean index squared. At 589 nm the three polarisations have indices of 1.77, 1.77 and 5.59, and coefficients 4πk/λ of 0.29, 0.02 and 43 per μm. The onsets that are given for single polarisations are for linear ones, which needn't be these. Where the polarisations differ much, a real film or powder can be far from their mean, depending on its grains' size and orientation.", "Sunlight (AM1.5G) offers 13.4 mA/cm² above the band gap of 2.06 eV, of which a film 500 nm thick on a mirror, with no reflection at its front, absorbs 10.3. With only the radiative loss of a perfect absorber with that gap, a film's efficiency would be 16.6%.", "At photon energies where a polarisation has a negative ε₁ and an ε₂ under 0.05, it reflects light and hardly absorbs it, so its k counts as zero in the absorption, the onsets and the efficiency. That holds for a uniform film, and for these smeared lines, which have no far tails. Lines with tails could absorb much of that light, and so could a film of very fine grains, unless all three ε₁ are negative. Counting that k would raise the efficiency from 16.6 to 20.0%. Part of the solar current comes from photon energies at which a polarisation has a negative ε₁, and a flat face would reflect over 90% of its light. Leaving those k out would lower the efficiency from 16.6 to 13.4%.", "The remaining notes are on the crystal's structure and ground state.", "The crystal's relaxation moved far from the starting structure.", "Its volume ends 7% smaller than in the measured structure from which it began. The calculation leaves out thermal and zero-point expansion.", "In our tests on crystals of molecules, so narrow a gap in r²SCAN+rVV10 was typically 25 to 40% narrower than HSE06's, which may itself be too narrow."]}, "run_times": {"this_property": ["HSE06 single point with band energies (57 atoms, 24 k-points, bands at 4 k-points): 42 s on 32 vCPUs (AMD EPYC).", "r²SCAN+rVV10 single point with independent-particle optics (57 atoms, 48 k-points, 208 bands, k·p interpolation between the k-points): 89 s on 16 vCPUs (AMD EPYC).", "r²SCAN+rVV10 single point with independent-particle optics (57 atoms, 48 k-points, 1 k-point for the optics, 72 empty bands): 40 s on 16 vCPUs (AMD EPYC).", "Together these used 57 vCPU-minutes."]}}